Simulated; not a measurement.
{"formula": "HgC3NH4Cl2", "space_group": "P-1", "property": "Bader charges", "method": {"name": "r²SCAN+rVV10, with Bader's analysis of the density", "program": "our DFT code", "known_error": "In our tests on over 100 crystals, our DFT code's and VASP's mean charges of an element differed by 0.01 e in the median, and by about 0.3 e at most, in perchlorates, where our DFT code's match a calculation with all the electrons."}, "notes": ["Sites are numbered by element in the order of the structure's list, and are given only where an element's atoms differ by 0.05 e or more.", "A Bader charge is not an oxidation state: in a salt it's usually smaller, and in an alloy it also counts how the atoms share the space.", "Our own script averages the atoms' charges, and gives any maximum of the density on a bond between two like atoms of a non-metal or metalloid to those atoms.", "The values leave out spin–orbit coupling.", "The remaining notes are on the crystal's structure and ground state.", "In a crystal of molecules, the gap in r²SCAN+rVV10 was typically 35 to 45% narrower than by G₀W₀ in our tests."], "values": {"mean_charges_e": {"N": -1.3, "H": 0.07, "Hg": 0.92, "C": 0.36, "Cl": -0.5}, "charges_of_unlike_sites_e": {"H1": 0.07, "H2": 0.11, "H3": 0.06, "H4": 0.06, "C1": 0.56, "C2": 0.55, "C3": -0.03}, "mean_basin_volumes_Å3": {"N": 14.1, "H": 6.2, "Hg": 21.2, "C": 9.4, "Cl": 30.1}}, "structure": {"cell": {"a": 3.843, "b": 8.017, "c": 9.953, "alpha": 80.62, "beta": 86.34, "gamma": 80.18}, "sites": [["N", "2i", 0.0171, 0.3779, 0.1152], ["H", "2i", 0.083, 0.4111, 0.6765], ["H", "2i", 0.1038, 0.7868, 0.0079], ["H", "2i", 0.2535, 0.6991, 0.2443], ["H", "2i", 0.3492, 0.4768, 0.3091], ["Hg", "2i", 0.1337, 0.1245, 0.3101], ["C", "2i", 0.0565, 0.6579, 0.0048], ["C", "2i", 0.0751, 0.5363, 0.123], ["C", "2i", 0.1547, 0.5779, 0.2567], ["Cl", "2i", 0.3009, 0.7816, 0.5259], ["Cl", "2i", 0.3963, 0.0161, 0.819]], "relaxed_in": "r²SCAN+rVV10", "starting_structure": "a measured one from the Crystallography Open Database"}, "ground_state": {"method": "r²SCAN+rVV10", "program": "our DFT code", "energy_above_hull_meV_per_atom": 227, "magnetic_order": "none"}, "run_times": {"this_property": ["Our DFT code, r²SCAN+rVV10 single point with Bader charges (22 atoms, 144 k-points): 12 s on 16 vCPUs (AMD EPYC)."]}}